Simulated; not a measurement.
{"formula": "Y6SbP2S3", "space_group": "C2/m", "property": "plasma frequency and Fermi velocity", "method": {"name": "r²SCAN", "program": "The DFT code and BoltzTraP2 26.3.1", "known_error": "In our tests on 28 metals, its plasma frequencies missed the measured ones by 13% in the median and were mostly too high, most of all in the magnets Fe and FeSn, at 1.7 and 2.6 times the measured."}, "notes": ["BoltzTraP2 interpolated the bands from 4483 irreducible k-points. The sums over the Fermi surface are at 300 K, without spin–orbit coupling. The plasma frequency is Drude's, unscreened. All electrons are taken to have one mean free path λ, which isn't calculated. Correlations that make electrons heavier are left out."], "structure": {"cell": {"a": 17.557, "b": 4.028, "c": 8.089, "beta": 102.89}, "sites": [["Y", "4i", 0.1699, 0, 0.5784], ["Y", "4i", 0.1734, 0, 0.0986], ["Y", "4i", 0.4959, 0, 0.7306], ["Sb", "2a", 0, 0, 0], ["P", "4i", 0.3322, 0, 0.664], ["S", "2c", 0, 0, 0.5], ["S", "4i", 0.335, 0, 0.1667]], "relaxed_in": "r²SCAN", "starting_structure": "a calculated one from the Alexandria database"}, "values": {"plasma_frequency_eV": 3.79, "rms_fermi_velocity_1e5_m_per_s": 6.41, "resistivity_times_mean_free_path_1e-16_ohm_m2": 23.1, "lowest_plasma_frequency_eV": 3.11, "highest_plasma_frequency_eV": 4.36, "resistivity_times_mean_free_path_along_best_axis_1e-16_ohm_m2": 18.3, "resistivity_times_mean_free_path_along_worst_axis_1e-16_ohm_m2": 32.1}, "ground_state": {"method": "r²SCAN", "program": "dft", "energy_above_hull_meV_per_atom": 46, "magnetic_order": "none"}, "notes_on_the_results": {"notes": ["The plasma frequency is 4.36 eV along a, 3.81 along b and 3.11 normal to the ab plane, with a root mean square of 3.79. On their own k-mesh, these sums have 0.31 states per eV and atom at the Fermi level.", "The resistivity times λ is 18.3 × 10⁻¹⁶ Ω m² at 2° from a, 22.8 along b and 32.1 at 2° from the normal to the ab plane, with a harmonic mean of 23.1."]}, "run_times": {"this_property": ["r²SCAN single point with band energies, 11 runs (12 atoms, 160 k-points): from 12 s (bands at 82 k-points) to 59 s (bands at 1,602 k-points) on 16 vCPUs, summing to 5.8 min.", "BoltzTraP2, band interpolation and Boltzmann transport, 4 runs (12 atoms, 5 bands): from 4 s (82 irreducible k-points) to 11 s (1,602 irreducible k-points) on 4 vCPUs (AMD EPYC), summing to 23 s.", "BoltzTraP2, band interpolation and Boltzmann transport (12 atoms, 5 bands, 4,483 irreducible k-points): 47 s on 32 vCPUs (Intel Xeon).", "Together these used 2.0 vCPU-hours."]}}